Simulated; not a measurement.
{"film": "amorphous Ga–Zn oxide (Ga:Zn = 5:1)", "defect": "one added H", "method": "Plane-wave PAW DFT in VASP 6.6.1, with the potentials In_d, Ga_d_GW, Zn, O and H, at 450 eV, in a periodic amorphous cell of about 72 metal atoms, made self-consistent at the one k-point (¼, ¼, ¼). Each run begins with a rough one in PBEsol, which in a charged cell gives a BRMIX warning, as it starts from neutral atoms. Every run is a single point at a structure that r²SCAN relaxed in our DFT code, in a cell that a learned potential had quenched. A defect's structure is a minimum from a search about one site. It needn't be the lowest there, nor its charge the stable one. The cell has one defect for about 100 O, and a uniform background cancels any charge. Its O are matched to the perfect film's by the least movement, which also names any vacant site, and a distance from the defect is from the nearest of that site and its H. The O K edge is the absorption of X-rays by one O's 1s electron, in the dipole approximation, as the mean of three polarisations. The cell is made self-consistent, without spin, with a whole 1s electron or half of one taken from that O and from the cell, in the meta-GGA r²SCAN or LAK. With that density held, the empty levels are found at four special k-points. A line's energy is its level, plus the cost in total energy of the whole hole in the same functional, plus one constant for each method, which puts crystalline ZnO's highest peak at 537.6 eV, the median of seven published spectra, which span 1.1 eV. Lines are Gaussians, 1 eV wide at half height, and there are no vibrations or excitations of a second electron. Everything is for 528 to 548 eV. The edge is where the cross-section first reaches 0.25 Mb, the mean energy is weighted by it, and a peak is a maximum that stands out by 3% of the highest. An initial-state shift is the depth of r²SCAN's 1s level with no hole, less the mean in the perfect cell. For that, the levels of the half of the atoms that lie furthest from the defect are aligned with the perfect cell's. The O is the hydroxyl's, or at a vacancy the one within 4 Å whose level the vacancy changes most, up or down. It's compared with the O at the same site of the perfect film. A film's spectrum would be the mean over all its O. The initial-state shifts aren't corrected for the charged defect's periodic images or background. In, Ga and Zn count as bonded to O within 2.65, 2.35 and 2.5 Å, and to H within 2.45, 2.2 and 2.25, and H to O within 1.3.", "film's_making": "The film is modelled by 8 cubic, periodic and stoichiometric cells of 174 atoms, with no surface and no hydrogen of their own. A learned potential cooled each from a melt, at 10 K/ps from 1,900 to 700 K, at no pressure. r²SCAN relaxed the cells to zero pressure, though a cube keeps a shear stress of about 1 GPa, and aged them: it put a vacancy (neutral, and +2) or a proton at each O, or a hydride beside each metal atom, relaxed, undid that and relaxed again, and kept any form that was over 0.04 eV lower with no O–O or metal–metal bond. A wider search can still find lower ones. A sputtered or ALD film isn't made so, and its structure may differ.", "known_errors": "At three sites in r²SCAN with a whole hole, a 3×3×3 mesh in place of the four k-points changed the cross-section by 1% on average, and moved the edge and peaks by at most 0.1 eV, though a faint peak can come or go. No larger cell was tried, and no second code has repeated a spectrum.", "lab_check": "Six measured peaks of crystalline β-Ga₂O₃, In₂O₃ and Mg(OH)₂ were compared with our nearest ones. On the scale that we had fixed beforehand, from the highest peaks of ZnO and MgO, r²SCAN's with a whole hole were 1.0 eV off on average, or 30% of the peaks' spacing, which misses our bar of 15%. That matched different peaks of MgO, so after seeing the spectra we set the scale here on ZnO alone. On it the miss is 0.5 eV (15%) with a whole hole in either functional, which is no fresh test. Half a hole does as well on the oxides, but gives no separate first peak in the hydroxide. The heights weren't checked, and we found no measured spectrum of a film like these or of a defect.", "series": "O K edges: added H atoms in amorphous Ga–Zn oxide (Ga:Zn = 5:1)", "cell": {"name": "cell 8, site 132", "atoms_with_no_defect": "Ga60 Zn12 O102", "side_Å": 12.8, "film's_density_g/cm³": 5.2}, "charge": "+1", "hydrogen_is": "a hydroxyl", "atoms_within_4_Å_of_the_defect_or_described_below,_by_their_numbers_in_this_cell,_xyz_in_Å": "H 174: 0.00 0.00 0.00; O 130: -0.67 0.09 0.70; O 98: 1.93 1.20 -0.26; Ga 11: -0.05 1.32 1.99; Ga 39: -1.83 -1.40 0.74; O 114: 0.66 -0.39 -2.30; O 167: 1.78 -1.92 0.19; O 112: -0.66 2.24 -1.55; Ga 31: 2.42 -0.15 -1.49; O 96: -0.11 2.83 0.99; O 74: -2.13 -1.87 -1.00; Ga 46: -0.45 0.98 -2.82; Ga 33: 1.01 2.82 -0.67; O 132: -0.79 -2.51 1.73; O 156: 1.59 0.90 2.71; Zn 66: 3.02 0.66 1.31; Zn 67: -2.50 2.26 -0.88; O 81: -3.47 0.54 -0.77; Ga 50: 1.09 -3.06 1.58; Ga 58: 1.54 -3.29 -1.13; O 139: -1.24 1.31 3.37; O 128: -2.04 0.14 -3.34; O 136: -3.47 -1.15 1.48; Ga 10: -3.24 -0.72 -2.22", "O": "atom 130", "is": "a hydroxyl's O", "neighbours_(and_how_many_O_each_metal_has)": "Ga at 1.89 Å (4 O), Ga at 1.89 Å (4 O); H at 0.973 Å", "from_the_defect_Å": 0.97, "in_the_perfect_film": "Ga at 1.81 Å (4 O), Ga at 1.82 Å (4 O), Zn at 2.09 Å (4 O)", "moved_from_there_Å": 0.59, "initial-state_shift_in_r²SCAN_eV": 1.17, "of_which_the_change_from_the_perfect_film_eV": 1.68, "absorption_in_the_perfect_film": {"cross-section_in_Mb_at_every_0.5_eV_from_528_eV": {"r²SCAN, whole hole": "0.00 0.00 0.00 0.00 0.00 0.00 0.01 0.05 0.13 0.24 0.43 0.69 0.97 1.10 1.09 0.97 0.83 0.76 0.74 0.73 0.76 0.77 0.72 0.65 0.60 0.57 0.57 0.56 0.54 0.49 0.43 0.40 0.38 0.36 0.34 0.32 0.32 0.35 0.37 0.38 0.39", "r²SCAN, half a hole": "0.00 0.00 0.00 0.00 0.00 0.00 0.02 0.05 0.11 0.20 0.31 0.50 0.75 0.95 1.04 1.04 0.96 0.89 0.88 0.93 0.93 0.93 0.87 0.78 0.73 0.75 0.76 0.77 0.73 0.64 0.57 0.52 0.49 0.46 0.41 0.38 0.39 0.42 0.44 0.44 0.43", "LAK, whole hole": "0.00 0.00 0.00 0.00 0.00 0.00 0.02 0.07 0.15 0.27 0.46 0.73 1.01 1.11 1.04 0.92 0.80 0.73 0.71 0.69 0.72 0.73 0.68 0.61 0.56 0.54 0.53 0.52 0.51 0.47 0.42 0.40 0.39 0.35 0.32 0.30 0.32 0.35 0.37 0.38 0.38"}, "peaks_in_eV_(and_Mb)": {"r²SCAN, whole hole": "534.7 (1.11), 538.3 (0.77)", "r²SCAN, half a hole": "535.2 (1.05), 537.9 (0.93), 541.5 (0.77)", "LAK, whole hole": "534.5 (1.11), 538.4 (0.73)"}, "edge_eV": {"r²SCAN, whole hole": 532.53, "r²SCAN, half a hole": 532.75, "LAK, whole hole": 532.43}, "mean_energy_eV": {"r²SCAN, whole hole": 538.85, "r²SCAN, half a hole": 539.34, "LAK, whole hole": 538.78}}, "absorption_with_the_defect": {"cross-section_in_Mb_at_every_0.5_eV_from_528_eV": {"r²SCAN, whole hole": "0.00 0.00 0.00 0.00 0.00 0.00 0.00 0.00 0.00 0.00 0.00 0.01 0.04 0.12 0.29 0.58 1.02 1.55 1.93 1.89 1.41 1.11 1.08 0.96 0.77 0.68 0.66 0.63 0.58 0.47 0.37 0.34 0.35 0.36 0.36 0.34 0.32 0.31 0.30 0.30 0.31", "r²SCAN, half a hole": "0.00 0.00 0.00 0.00 0.00 0.00 0.00 0.00 0.00 0.00 0.00 0.02 0.05 0.11 0.19 0.31 0.44 0.54 0.80 1.18 1.35 1.50 1.65 1.67 1.48 1.23 1.05 0.94 0.83 0.66 0.54 0.50 0.49 0.49 0.47 0.43 0.40 0.39 0.36 0.35 0.36", "LAK, whole hole": "0.00 0.00 0.00 0.00 0.00 0.00 0.00 0.00 0.00 0.00 0.00 0.02 0.05 0.12 0.30 0.61 1.12 1.66 1.91 1.82 1.37 1.04 0.97 0.88 0.75 0.67 0.66 0.62 0.56 0.46 0.36 0.33 0.34 0.34 0.35 0.34 0.31 0.30 0.29 0.29 0.29"}, "peaks_in_eV_(and_Mb)": {"r²SCAN, whole hole": "537.2 (1.98)", "r²SCAN, half a hole": "539.3 (1.68)", "LAK, whole hole": "537.1 (1.93)"}, "edge_eV": {"r²SCAN, whole hole": 534.91, "r²SCAN, half a hole": 535.28, "LAK, whole hole": 534.89}, "mean_energy_eV": {"r²SCAN, whole hole": 539.57, "r²SCAN, half a hole": 540.51, "LAK, whole hole": 539.51}}, "change_from_the_perfect_film_eV": {"edge": {"r²SCAN, whole hole": 2.38, "r²SCAN, half a hole": 2.53, "LAK, whole hole": 2.46}, "mean energy": {"r²SCAN, whole hole": 0.73, "r²SCAN, half a hole": 1.17, "LAK, whole hole": 0.73}}, "run_times": ["r²SCAN ground state, with core levels and field gradients, in VASP, 2 runs (174 to 175 atoms): 838 to 840 s each on 16 vCPUs (AMD EPYC, Intel Xeon).", "r²SCAN single point with a core hole, and its absorption at that density, in VASP, 2 runs (174 to 175 atoms): 1,825 to 2,204 s each on 16 vCPUs (AMD EPYC, Intel Xeon).", "r²SCAN single point with half a core hole, and its absorption at that density, in VASP, 2 runs (174 to 175 atoms): 1,479 to 1,803 s each on 16 vCPUs (Intel Xeon).", "LAK single point with a core hole, and its absorption at that density, in VASP, 2 runs (174 to 175 atoms): 1,727 to 1,840 s each on 16 vCPUs (AMD EPYC).", "LAK ground state, with core levels and field gradients, in VASP, 2 runs (174 to 175 atoms): 740 to 752 s each on 16 vCPUs (AMD EPYC)."]}